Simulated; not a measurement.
{"formula": "MgSO4", "space_group": "Pnma", "property": "Seebeck coefficient against doping and temperature", "of": {"carriers": "holes"}, "method": {"name": "Boltzmann equation at a constant relaxation time, on HSE06's bands with spin–orbit coupling, as our own script fitted them to its levels and r²SCAN's", "program": "The DFT code and BoltzTraP2 26.3.1", "known_error": "In our only tests with gaps over 1 eV in r²SCAN, on three oxides and TiCoSb, whose gaps reach 2.2 eV, it fell short of all 14 measured coefficients, typically by a third. Our checks add no k-points between the lines that a note describes, so a value can occasionally be off by several times what they show, above all where many bands cross near an edge, as in a supercell."}, "notes": ["Each mass is that of one parabolic band with as many holes and the same conductivity or Seebeck coefficient.", "While one sign of carrier conducts, the coefficient depends on how the relaxation time changes with energy, and not on its length. The second set of values has scattering in proportion to the density of states, which in doped crystals missed measurements by more, nearly always falling short, and sometimes had the wrong sign.", "Doping only moves the Fermi level in the static crystal's bands, which is crude at 10²¹ per cm³. Phonon drag and polarons are left out, and whether the crystal can be so doped or so heated isn't calculated.", "The remaining notes are on the crystal's structure and ground state.", "The gap in r²SCAN is typically 20 to 30% too narrow, by our tests."], "caution": "Some of these results are doubtful; see the notes after them.", "structure": {"cell": {"a": 8.611, "b": 6.66, "c": 4.756}, "sites": [["Mg", "4a", 0, 0, 0], ["S", "4c", 0.1788, 0.25, 0.476], ["O", "4c", 0.1244, 0.25, 0.7728], ["O", "4c", 0.3529, 0.25, 0.4613], ["O", "8d", 0.1249, 0.0674, 0.3367]], "relaxed_in": "r²SCAN", "starting_structure": "a measured one from the Crystallography Open Database"}, "values": {"net_doping_per_cm3": [1e+18, 1e+19, 1e+20, 1e+21], "seebeck_coefficient_microvolt_per_K": {"300 K": [692, 494, 298, 119], "600 K": [766, 568, 370, 177], "900 K": [808, 609, 411, 215]}, "seebeck_coefficient_with_scattering_by_density_of_states_microvolt_per_K": {"300 K": [643, 446, 253, 96], "600 K": [730, 531, 334, 145], "900 K": [769, 571, 373, 176]}, "seebeck_coefficient_by_axis_microvolt_per_K": {"a": {"300 K": [696, 498, 302, 123], "600 K": [771, 572, 374, 180], "900 K": [810, 611, 413, 216]}, "b": {"300 K": [null, null, null, null], "600 K": [null, null, null, null], "900 K": [null, null, null, null]}, "c": {"300 K": [694, 495, 300, 119], "600 K": [764, 566, 368, 173], "900 K": [802, 604, 406, 209]}}, "conductivity_over_relaxation_time_1e18_per_ohm_m_s": {"300 K": [0.011, 0.11, 1.1, 10], "600 K": [0.0095, 0.095, 0.95, 8.9], "900 K": [0.0076, 0.076, 0.76, 7.1]}, "conductivity_over_relaxation_time_by_axis_1e18_per_ohm_m_s": {"a": {"300 K": [0.018, 0.18, 1.8, 18], "600 K": [0.016, 0.16, 1.6, 15], "900 K": [0.013, 0.13, 1.3, 12]}, "b": {"300 K": [null, null, null, null], "600 K": [null, null, null, null], "900 K": [null, null, null, null]}, "c": {"300 K": [0.013, 0.13, 1.3, 12], "600 K": [0.011, 0.11, 1.1, 10], "900 K": [0.0088, 0.088, 0.87, 8.1]}}, "fermi_level_below_the_valence_band_top_eV": {"300 K": [-0.14, -0.08, -0.02, 0.06], "600 K": [-0.34, -0.23, -0.1, 0.03], "900 K": [-0.57, -0.39, -0.21, -0.02]}, "conductivity_mass_in_electron_masses": {"300 K": [2.5, 2.5, 2.6, 2.8], "600 K": [3.0, 3.0, 3.0, 3.2], "900 K": [3.7, 3.7, 3.7, 4.0]}, "seebeck_mass_in_electron_masses": {"300 K": [4.6, 4.6, 4.6, 4.4], "600 K": [4.1, 4.1, 4.1, 3.9], "900 K": [3.8, 3.8, 3.8, 3.6]}, "highest_power_factor_over_relaxation_time_1e10_W_per_m_K2_s": {"300 K": 15, "600 K": 28, "900 K": 33}, "doping_at_that_power_factor_per_cm3": {"300 K": 6e+20, "600 K": 1e+21, "900 K": 1e+21}, "seebeck_coefficient_at_that_power_factor_microvolt_per_K": {"300 K": 158, "600 K": 177, "900 K": 215}, "gap_of_these_bands_eV": 7.84}, "ground_state": {"method": "r²SCAN", "program": "dft", "energy_above_hull_meV_per_atom": 5, "magnetic_order": "none"}, "notes_on_the_results": {"notes": ["The bands are r²SCAN's, corrected by a fit to HSE06's own levels at 38 k-points. Near the edges the fit misses a point that is left out of it by about 1 meV, on average.", "The bands have a gap of 7.84 eV, against a gap of 6.64 eV in r²SCAN with spin–orbit coupling.", "Within 0.3 eV of their top, the valence bands have maxima at the zone-boundary point k = (0, 0.5, 0) (one valley, shared by 2 bands), at the zone-boundary point k = (0.5, 0, 0.5) (one valley, 0.25 eV lower) and at the zone-boundary point k = (0, 0, 0.5) (one valley, 0.26 eV lower). Here k is in the reciprocal axes of the conventional cell. Valleys with a barrier of under 15 meV between them count as one. Where two bands cross, the interpolation can make the crossing look like a valley.", "The sums count the calculated bands' states within 1.2 eV of the band edges, with BoltzTraP2's limit on the Fermi function's argument (fd._FD_XMAX) set to 60. For the second set, our script finds the mean squared velocity at each energy in bins of 0.005 meV, on up to eight randomly shifted k-meshes.", "BoltzTraP2 interpolated the bands from 358 k-points that symmetry leaves distinct, and misses further points near the edges by about 1 meV. The crystal's lattice planes lie up to 8.6 Å apart, so each k-point near a band edge was put on a line of 12 across the zone, at right angles to those planes. As a check, the sums were repeated with lines of half as many, and with a Fourier series that is smoother from one line to the next, each time with other random shifts. That changes the given tables of Seebeck coefficients and conductivities by 4% or less, with a coefficient's size taken as at least 86 μV/K and at most 500. Any that it changes by over 5%, or doesn't give, is null, as is an axis's coefficient wherever its conductivity is. So is any mass or power factor that rests on one, or itself changes by over 10%, or whose best doping isn't settled.", "The values without an axis are for grains of all orientations side by side. It can conduct under 5% as well along b as it does at best, so the coefficient there is of little use.", "The highest power factor is sought among the dopings of 10¹⁷ to 10²¹ per cm³ that give the coefficient the carriers' own sign, and leave the Fermi level within 0.5 eV of the gap. At 600 and 900 K it is still rising at one of those limits.", "The remaining notes are on the crystal's structure and ground state.", "The crystal lies 5 meV per atom above another structure of this formula, a measured one (COD 2300128) in space group Cmcm."]}, "run_times": {"this_property": ["r²SCAN+SOC single point with band energies, 4 runs (24 atoms, 36 k-points): from 13 s (bands at 8 k-points) to 49 s (bands at 91 k-points) on 16 vCPUs (AMD EPYC), summing to 1.9 min.", "Gaussian-process model of a hybrid's correction to the bands, 3 runs: 1 to 3 s each on 4 vCPUs (AMD EPYC), summing to 6 s.", "HSE06+SOC single point with band energies, 3 runs (24 atoms, 18 k-points, light settings): from 50 s (bands at 9 k-points) to 67 s (bands at 12 k-points) on 32 vCPUs (AMD EPYC), summing to 3.0 min.", "r²SCAN+SOC single point with band energies, 3 runs (24 atoms, 36 k-points, bands at 80 k-points): 1.9 to 3.1 min each on 16 vCPUs (Intel Xeon), summing to 7.9 min.", "BoltzTraP2, band interpolation and Boltzmann transport, 3 runs (24 atoms, 14 bands): from 28 s (233 irreducible k-points) to 30 s (358 irreducible k-points) on 4 vCPUs (AMD EPYC), summing to 88 s.", "BoltzTraP2, band interpolation and search for valleys (24 atoms, 14 bands, 124 irreducible k-points): 2 s on 4 vCPUs (AMD EPYC).", "Together these used 4.3 vCPU-hours."]}}